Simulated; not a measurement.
{"formula": "C2H6N2O", "space_group": "P2_1/c", "property": "refractive index and optical absorption", "method": {"name": "r²SCAN+rVV10 by independent particles, moved to HSE06's gap, without excitons, local fields, phonons or spin–orbit coupling", "program": "dft", "known_error": "In our tests on three crystals of molecules or rare-gas atoms the refractive index was 6 to 9% too high, partly because their relaxed cells are denser than the measured ones."}, "notes": ["Local fields, which are strong in a molecule or a molecular ion, would lower the index most along its bonds, and can halve the birefringence, though they hardly changed a carbonate's.", "The onsets rest on HSE06's gap, which is too narrow in such crystals, and leave out excitons, which lower a real edge and so take back much of that error, or reverse it. In our two tests, that gap lay 0.3 and 0.4 eV above the measured edge of absorption.", "The remaining notes are on the crystal's structure and ground state.", "In a crystal of molecules, the gap in r²SCAN+rVV10 was typically 35 to 45% narrower than by G₀W₀ in our tests."], "caution": "The crystal's structure or ground state is in some doubt; see the notes after the results.", "structure": {"cell": {"a": 4.641, "b": 7.09, "c": 10.23, "beta": 88.78}, "sites": [["C", "4e", 0.1633, -0.0204, 0.1485], ["C", "4e", 0.1998, 0.6679, 0.0447], ["H", "4e", -0.0298, 0.665, 0.068], ["H", "4e", 0.2272, 0.8324, 0.4382], ["H", "4e", 0.2113, 0.2603, 0.7319], ["H", "4e", 0.2972, 0.5407, 0.0847], ["H", "4e", 0.4694, 0.6264, 0.3133], ["H", "4e", 0.5381, 0.6428, 0.59], ["O", "4e", 0.1051, 0.4708, 0.3381], ["N", "4e", 0.3235, 0.6661, 0.6021], ["N", "4e", 0.3134, 0.1364, 0.1803]], "relaxed_in": "r²SCAN+rVV10", "starting_structure": "a measured one from the Crystallography Open Database"}, "values": {"refractive_index_at_long_wavelengths": 1.61, "electronic_permittivity": 2.6, "refractive_index_at_589_nm": 1.63, "refractive_index_at_589_nm_by_polarisation": {"at 9° from c": 1.52, "along b": 1.67, "nearly perpendicular to the bc plane": 1.68}, "birefringence_at_long_wavelengths": 0.149, "birefringence_at_589_nm": 0.156, "abbe_number": 54, "onset_of_direct_absorption_at_1_per_μm_eV": 6.97, "onset_above_band_gap_eV": 0.32, "onset_of_direct_absorption_at_10_per_μm_eV": 7.08, "direct_absorption_at_589_nm_per_μm": 0, "efficiency_of_an_ideal_solar_cell_0.5_μm_thick_by_direct_absorption_percent": 0.0}, "ground_state": {"method": "r²SCAN+rVV10", "program": "dft", "energy_above_hull_meV_per_atom": 64, "magnetic_order": "none"}, "notes_on_the_results": {"notes": ["Every transition is moved up by 1.10 eV, which makes the least direct gap 6.76 eV, as in HSE06. The band gap in HSE06 is 6.65 eV, and without phonons nothing is absorbed between the two.", "The transition across r²SCAN+rVV10's least direct gap, at Γ, is forbidden or nearly so: its Kane energy 2|p|²/m is under 0.01 eV. The first transition at that point whose mean Kane energy is 1 eV or more lies 0.28 eV higher.", "Some polarisation reaches 1 per μm at 6.93 eV, and at 7.06 eV all of them do, a spread of 0.13 eV. The first polarisation lies at 14° from c and the last at 23° from a, 52° apart.", "Up to 14 eV, the mean ε₂, smoothed by 0.1 eV, has peaks of 3.1 at 7.4 eV, 3.0 at 8.2 eV and 1.1 at 10.3 eV.", "The remaining notes are on the crystal's structure and ground state.", "The crystal's relaxation moved far from the starting structure.", "Its volume ends 14% smaller and its cell's c ends 21% shorter than in the measured structure from which it began. The calculation leaves out thermal and zero-point expansion."]}, "run_times": {"this_property": ["HSE06 single point with band energies (44 atoms, 16 k-points, bands at 4 k-points): 10 s on 16 vCPUs (Intel Xeon 6975P-C).", "r²SCAN+rVV10 single point with independent-particle optics (44 atoms, 48 k-points, 24-point k-mesh for the optics, 157 bands, k·p interpolation between the k-points): 28 s on 16 vCPUs (Intel Xeon).", "r²SCAN+rVV10 single point with independent-particle optics (44 atoms, 48 k-points, 1 k-point for the optics, 70 empty bands): 23 s on 16 vCPUs (Intel Xeon).", "Together these used 16 vCPU-minutes."]}}